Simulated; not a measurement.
{"formula": "SrOs2O8", "space_group": "C2/m", "property": "electric field gradients and quadrupole couplings", "method": {"name": "r²SCAN+rVV10", "program": "dft", "known_error": "These runs use the DFT code's usual PAW data, as the ground state did."}, "notes": ["The gradients are for atoms at rest. Vzz is the tensor's principal value of largest size. A coupling is the size of eQVzz/h, for the isotope's tabulated quadrupole moment Q (Stone, IAEA, INDC(NDS)-0833, 2021). A site's number counts its element's sites in the structure's order.", "Spin–orbit coupling is left out, which can move the gradients at and beside Os. In our tests it moved some heavy elements' by next to nothing, and Bi's in Bi₂Se₃ by over half.", "We haven't compared a gradient at Os with measurement, so the known error doesn't cover it.", "The gradients are those of the magnetic state, whose order, uneven filling of the orbitals or slight distortion can give a site a gradient or an asymmetry that the structure's symmetry forbids. Where it makes a site's atoms differ, the largest is given. An NQR line leaves out the hyperfine field of that order, which would split it.", "The gradient at Os depends on how its open d shell is filled, which spin–orbit coupling, left out here, can change. In our tests on four salts of Fe with nearly degenerate d orbitals, the splittings were mostly 1.6 to 3 times too large.", "The remaining notes are on the crystal's structure and ground state.", "Without a U, r²SCAN+rVV10 can turn an insulating oxide or halide with moments into a metal.", "The magnetic orders were compared without spin–orbit coupling, which is strong on Os, and can change which is lowest.", "r²SCAN+rVV10 can give a metal moments that are too large, or that the real one lacks, and can choose the wrong order."], "caution": "Some of these results are doubtful; see the notes after them.", "values": {"sites": {"Sr": {"Vzz_1e21_V_per_m2": 5.09, "asymmetry": 0.79, "isotope": "87Sr", "quadrupole_coupling_size_MHz": 37.6, "highest_NQR_line_MHz": 5.93}, "Os": {"Vzz_1e21_V_per_m2": 10.3, "asymmetry": 0.1, "Vzz_axis": "along c (towards a neighbouring O)", "isotope": "189Os", "quadrupole_coupling_size_MHz": 214, "highest_NQR_line_MHz": 107}, "O1": {"Vzz_1e21_V_per_m2": 6.33, "asymmetry": 0.22, "isotope": "17O", "quadrupole_coupling_size_MHz": 3.92, "highest_NQR_line_MHz": 1.16}, "O2": {"Vzz_1e21_V_per_m2": 6.61, "asymmetry": 0.03, "isotope": "17O", "quadrupole_coupling_size_MHz": 4.09, "highest_NQR_line_MHz": 1.23}, "O3": {"Vzz_1e21_V_per_m2": 6.43, "asymmetry": 0.21, "isotope": "17O", "quadrupole_coupling_size_MHz": 3.98, "highest_NQR_line_MHz": 1.18}}}, "structure": {"cell": {"a": 11.674, "b": 6.356, "c": 4.766, "beta": 93.56}, "sites": [["Sr", "2a", 0, 0, 0], ["Os", "4i", 0.3357, 0, 0.3756], ["O", "4i", 0.1918, 0, 0.2562], ["O", "4i", 0.3414, 0, 0.7388], ["O", "8j", 0.0941, 0.2728, 0.7246]], "relaxed_in": "r²SCAN+rVV10", "starting_structure": "a calculated one, made by putting other elements into a structure from the Materials Project or the Crystallography Open Database and relaxing it with the learned potential PET-OMat"}, "ground_state": {"method": "r²SCAN+rVV10", "program": "dft", "energy_above_hull_meV_per_atom": 89, "magnetic_order": "ferromagnetic"}, "notes_on_the_results": {"notes": ["By Löwdin's projections in the DFT code, Os's d orbitals hold 5.52 electrons, and dxy + dx²−y² − (dxz + dyz)/2 − dz² is −0.05, with z along the axis of Vzz. These counts move charge from anions to cations, so they compare only between sites with like neighbours, and to about 0.03 electron. A positive imbalance makes Vzz more positive, but uneven p orbitals, which aren't counted, often outweigh it.", "At Sr, O1, O2 and O3, a coarser mesh of k-points may change the gradient by up to a quarter, or by 0.04 × 10²¹ V/m² where it is small.", "The remaining notes are on the crystal's structure and ground state.", "The crystal's relaxation began in space group P-3m1 with 11 atoms in the primitive cell, and didn't keep that symmetry."]}, "run_times": {"this_property": ["r²SCAN+rVV10 single point with electric field gradients (11 atoms, 1,080 k-points, spin-polarised): 57 s on 16 vCPUs (Intel Xeon).", "r²SCAN+rVV10 single point with electric field gradients on a coarser k-mesh as a check (11 atoms, 576 k-points, spin-polarised): 2.4 min on 4 vCPUs (Intel Xeon).", "r²SCAN+rVV10 single point (11 atoms, 576 k-points, spin-polarised): 74 s on 16 vCPUs (Intel Xeon).", "Together these used 44 vCPU-minutes."]}}